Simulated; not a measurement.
{"formula": "Nd3RuO7", "space_group": "Amm2", "property": "surface energy and band edges", "of": {"face": "(1 1 1)", "terminations": ["half a plane of O, with Nd at 0.38 Å beneath it as cut", "half a plane of O, with Nd at 0.57 Å beneath it as cut"]}, "method": {"name": "r²SCAN on a slab", "program": "our DFT code"}, "notes": ["The cut leaves half of one plane on each side, and a face that ends in a whole plane can have very different values.", "The cut breaks 17.1 Nd–O (2.31 to 3.07 Å) and 3.1 Ru–O (1.92 to 1.97 Å) bonds per nm², for the two new faces together.", "The slab's two sides differ, so its energy and stress are their means, and any pair of numbers is in the order of the terminations.", "The slab is bare and stoichiometric. A learned potential (PET-OMat) chose its cut and starting positions, from which r²SCAN relaxed it, with its middle held.", "The remaining notes are on the crystal's structure and ground state.", "Nd is calculated as trivalent, with its 4f electrons held in the core, so their moment and levels are left out. Its PAW file is pslibrary's, regenerated with an added f projector that was set by agreement with VASP.", "r²SCAN can choose the wrong magnetic order, or give one to a crystal that really has none."], "caution": "The crystal's structure or ground state is in some doubt; see the notes after the results.", "structure": {"cell": {"a": 7.514, "b": 10.922, "c": 7.504}, "sites": [["Nd", "4c", 0.2475, 0, 0], ["Nd", "4d", 0, 0.2184, 0.3386], ["Nd", "4e", 0.5, 0.2252, 0.7234], ["Ru", "4c", 0.2515, 0, 0.5347], ["O", "2a", 0, 0, 0.4583], ["O", "2b", 0.5, 0, 0.6216], ["O", "4d", 0, 0.1331, 0.0582], ["O", "4e", 0.5, 0.1308, 0.0027], ["O", "8f", 0.2111, 0.1248, 0.7229], ["O", "8f", 0.2934, 0.127, 0.3628]], "relaxed_in": "r²SCAN", "starting_structure": "a calculated one from the Materials Project", "slab": {"atoms": 132, "thickness_A": 28.7, "surface_cell": {"a": 6.63, "b": 10.02, "gamma": 76.3}}}, "values": {"mean_surface_energy_J_per_m2": null, "ionisation_energy_eV": null, "electron_affinity_eV": null}, "ground_state": {"method": "r²SCAN", "program": "our DFT code", "energy_above_hull_meV_per_atom": 0, "magnetic_order_without_4f_moments": "antiferromagnetic"}, "notes_on_the_results": {"notes": ["The slab, or the cell that it's set against, may not have kept the crystal's state of spins and orbitals, since the slab has under a quarter of that cell's gap. More than 3.5 Å below the face, neighbouring atoms move 0.6 Å against each other as the slab relaxes, so it may no longer be a piece of this crystal. So its figures are unreliable, and none is given as a value.", "The remaining notes are on the crystal's structure and ground state.", "The crystal's relaxation began in space group Cmcm with 22 atoms in the primitive cell, and didn't keep that symmetry.", "The pattern of the opposed spins is in doubt, since the order that was lowest in rougher runs seems to lack a change of structure by which the ground state gained.", "Without a U, the gap in r²SCAN of a compound with moments on an open d shell can be several times too narrow.", "The ground state leaves out spin–orbit coupling, which is strong on Ru, and can change or remove the moments, and with them the order and any gap."], "on_the_method": {"known_error": "None applies, since it gives no value."}}, "run_times": {"this_property": ["The learned potential PET-OMat, first guess at the structure, which DFT may not use (44 atoms): 11 s on 4 vCPUs (AMD EPYC).", "The learned potential PET-OMat, screening and relaxations of candidate slabs, 5 runs: from 1.9 min (at most 96 atoms, 1 face) to 12 min (at most 200 atoms, 8 faces) on 16 vCPUs (AMD EPYC), summing to 23 min.", "Our DFT code, r²SCAN single point, 26 runs (spin-polarised): from 25 s (44 atoms, 16 k-points) to 21 min (264 atoms, 4 k-points, cell with vacuum) on 16 vCPUs (AMD EPYC), summing to 2.9 h.", "Our DFT code, r²SCAN single point, 8 runs (spin-polarised): from 5.4 min (44 atoms, 378 k-points) to 95 min (264 atoms, 20 k-points, cell with vacuum) on 32 vCPUs, summing to 4.6 h.", "Our DFT code, r²SCAN relaxation in a fixed cell, 8 runs (spin-polarised, cell with vacuum): from 3.4 min (88 atoms, 6 k-points, 8 steps) to 15 min (176 atoms, 4 k-points, 10 steps) on 16 vCPUs (AMD EPYC), summing to 73 min.", "Our DFT code, r²SCAN relaxation in a fixed cell, 4 runs (spin-polarised, cell with vacuum): from 9.2 min (264 atoms, 4 k-points, 6 steps) to 99 min (264 atoms, 9 k-points, 21 steps) on 32 vCPUs, summing to 2.3 h.", "Our DFT code, r²SCAN single point with band energies, 3 runs (spin-polarised): from 29 s (44 atoms, 18 k-points, bands at 1 k-point) to 12 min (132 atoms, 15 k-points, bands at 17 k-points, cell with vacuum) on 16 vCPUs (AMD EPYC), summing to 24 min.", "Our DFT code, r²SCAN single point with band energies, 3 runs (spin-polarised, cell with vacuum): from 13 min (132 atoms, 54 k-points, bands at 17 k-points) to 83 min (264 atoms, 20 k-points, bands at 14 k-points) on 32 vCPUs, summing to 2.0 h.", "Our DFT code, HSE06 single point with band energies (44 atoms, 18 k-points, bands at 1 k-point, spin-polarised): 11 min on 32 vCPUs (AMD EPYC).", "Our DFT code, HSE06 single point, unfinished (88 atoms, 6 k-points, spin-polarised, cell with vacuum): 5.0 h on 32 vCPUs (AMD EPYC).", "Our DFT code, HSE06 single point, out of memory (176 atoms, 4 k-points, spin-polarised, cell with vacuum): 1.9 min on 16 vCPUs (AMD EPYC).", "Together these used 526 vCPU-hours.", "These runs were for 8 cuts of its faces together."]}}